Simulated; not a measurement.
{"material": "amorphous Mg₂₈In₂₆Sn₂₃Zn₂₃ oxide", "family": "amorphous oxide semiconductors", "design": {"base": "Sn", "second": "Zn", "second_percent": 23, "third": "Mg", "third_percent": 28, "fourth": "In", "fourth_percent": 26}, "nominal_atomic_percent": {"In": 11.02, "Mg": 11.86, "O": 57.63, "Sn": 9.75, "Zn": 9.75}, "method": "One cell of this glass, which learned potentials quenched from the melt and DFT then relaxed. One cell's values scatter about the glass's. Springs kept the hot anions from pairing. So fast a quench leaves more disorder than a real glass has, and the composition may really crystallise or unmix. VASP then calculated the cells in r²SCAN+rVV10 at one k-point, without spin. A cell counts as relaxed if no force is over 0.15 eV/Å. A learned potential proposes how the ions follow a strain or a field, and directions in which it slides are pinned. That can leave one cell's modulus a fifth too high. The moduli are Voigt's averages, an upper bound. Neighbours are counted within 1.32 times the cation's usual distance to its three nearest anions, and their means are over the cations. The mean bond length averages each kind of bond's median. The formation energy is from the elements' crystals and molecules, whose runs had their own cutoff and k-meshes, with no correction. The electrons' responses are plain r²SCAN's. The spectrum is of independent electrons on a finer mesh, with the empty bands raised by HSE06's shift. Tauc's line is fitted where α is 30,000 to 200,000 per cm, and no gap is given where it ends well below the cells' lowest transitions. The index is at 633 nm, from ε∞ in a finite field, with that spectrum's dispersion.", "check_against_measurements": {"summary": "Against measurements on dense films and bulk glasses of oxides and oxynitrides, this method's mean error, and its root-mean-square error in a change, were: density 1% low and 5% (45 cases); Young's modulus 18% low and 21% (29 cases); index 1% high and 3% (34 cases); dielectric constant κ 3% low and 37% (76 cases); Tauc gap 13% low and 23% (31 cases, and 1 with no value). Over amorphous materials of all sorts, they were 1% high and 2% for 50 bond lengths, and 1% high and 13% for 53 coordination numbers. No formation energy or thermal conductivity was compared.", "properties": {"density": {"bar": "met", "least_change_taken_as_resolved": "12%"}, "Young's modulus": {"bar": "missed, with an error in a change of 21% (23% among films), against a bar of 11% and 64% for predicting no change", "least_change_taken_as_resolved": "26%"}, "refractive index": {"bar": "missed, with an error in a change of 4.1% among films, against a bar of 3.5% and 19% for predicting no change", "least_change_taken_as_resolved": "7%"}, "dielectric constant κ": {"bar": "missed, with an error in a change of 37% (45% among films), against a bar of 15% and 90% for predicting no change", "least_change_taken_as_resolved": "57%"}, "mean bond length": {"bar": "missed, with an error in a change of 2.7% among films, against a bar of 2% and 22% for predicting no change", "least_change_taken_as_resolved": "4%"}, "mean coordination number": {"bar": "missed, with an error in a change of 13% (15% among films), against a bar of 10% and 69% for predicting no change", "least_change_taken_as_resolved": "17%"}}}, "atoms_in_the_cell": {"In": 10, "Mg": 12, "O": 57, "Sn": 10, "Zn": 10}, "density_g_per_cm3": 5.641, "youngs_modulus_gpa": 108.308, "mean_coordination": 4.952, "mean_bond_length_angstrom": 2.054, "formation_energy_ev_per_atom": -2.006, "bulk_modulus_gpa": 104.171, "shear_modulus_gpa": 40.818, "failures": [], "structure_from_the_learned_potential": {"cubic_cell_side_angstrom": 10.74, "positions_angstrom": {"In": [[2.717, 2.542, 9.518], [2.464, 1.736, 4.794], [4.247, 1.977, 1.704], [8.214, 5.946, 9.154], [7.31, 5.636, 3.956], [9.621, 8.628, 0.586], [2.49, 10.259, 7.203], [0.493, 0.506, 10.417], [0.159, 2.072, 7.445], [7.452, 8.8, 3.347]], "Mg": [[10.531, 8.245, 8.31], [0.892, 7.577, 3.326], [9.007, 3.163, 10.138], [5.966, 3.001, 9.318], [4.601, 9.365, 1.597], [8.627, 10.478, 8.379], [5.854, 5.59, 7.055], [2.689, 5.3, 2.373], [9.563, 5.646, 1.986], [1.88, 10.397, 2.291], [8.155, 0.414, 5.609], [4.623, 10.234, 4.721]], "O": [[0.025, 7.167, 1.574], [7.957, 6.985, 2.335], [3.806, 0.68, 6.143], [9.614, 5.066, 10.605], [9.194, 9.403, 6.81], [2.838, 9.495, 0.752], [10.075, 5.051, 4.16], [4.566, 1.496, 9.02], [10.617, 2.263, 9.524], [8.898, 1.349, 7.321], [2.927, 6.252, 0.678], [7.854, 3.989, 8.634], [8.219, 4.298, 2.62], [0.095, 10.244, 1.416], [6.781, 10.2, 8.942], [4.62, 4.47, 8.192], [9.996, 9.773, 9.524], [7.058, 7.496, 4.953], [5.473, 8.269, 0.278], [5.26, 5.715, 3.424], [0.881, 0.545, 6.071], [7.22, 4.826, 5.897], [6.697, 7.171, 7.864], [4.319, 9.685, 8.317], [5.102, 0.315, 0.799], [2.138, 4.621, 9.516], [3.854, 7.181, 8.935], [2.607, 6.755, 3.592], [2.033, 0.427, 9.022], [3.159, 3.472, 2.686], [5.866, 2.539, 2.893], [9.473, 6.671, 7.506], [4.224, 6.058, 6.121], [4.361, 3.432, 10.715], [6.14, 5.594, 10.306], [1.212, 8.659, 7.01], [8.346, 2.269, 4.905], [10.014, 3.842, 6.636], [3.753, 8.658, 5.69], [1.635, 5.789, 6.701], [0.86, 7.379, 9.696], [5.26, 8.831, 3.342], [10.394, 7.469, 4.936], [3.407, 0.531, 3.3], [9.326, 2.08, 1.982], [6.313, 2.346, 7.317], [9.035, 10.089, 4.189], [7.361, 2.148, 10.63], [2.116, 2.787, 7.442], [0.702, 2.256, 3.748], [0.797, 4.674, 1.731], [6.346, 10.486, 5.85], [7.98, 9.879, 1.53], [1.174, 9.443, 3.836], [2.115, 1.611, 0.729], [3.65, 3.392, 5.278], [8.142, 7.7, 10.195]], "Sn": [[10.727, 9.445, 5.399], [5.68, 8.375, 9.073], [3.096, 4.423, 6.836], [4.34, 7.232, 4.414], [8.024, 3.186, 6.743], [9.626, 3.136, 3.684], [0.848, 5.674, 10.716], [4.137, 5.354, 10.032], [5.447, 0.57, 7.451], [10.502, 5.74, 6.015]], "Zn": [[2.882, 7.407, 7.048], [1.375, 2.864, 1.995], [8.043, 7.848, 6.528], [6.929, 0.243, 0.178], [7.341, 2.729, 1.753], [4.812, 3.834, 3.827], [2.592, 7.981, 10.411], [9.394, 0.254, 2.484], [3.758, 10.689, 10.081], [6.78, 6.928, 0.819]]}}, "structure_relaxed_by_dft": {"cubic_cell_side_angstrom": 10.727, "positions_angstrom": {"In": [[2.714, 2.538, 9.493], [2.466, 1.736, 4.787], [4.239, 1.971, 1.694], [8.197, 5.944, 9.144], [7.334, 5.639, 3.958], [9.597, 8.616, 0.599], [2.496, 10.234, 7.184], [0.499, 0.498, 10.408], [0.164, 2.066, 7.43], [7.436, 8.801, 3.351]], "Mg": [[10.512, 8.243, 8.304], [0.894, 7.565, 3.326], [8.998, 3.16, 10.112], [5.951, 2.991, 9.298], [4.585, 9.354, 1.597], [8.616, 10.471, 8.379], [5.857, 5.573, 7.053], [2.664, 5.292, 2.376], [9.543, 5.639, 1.963], [1.872, 10.381, 2.293], [8.159, 0.408, 5.61], [4.621, 10.226, 4.707]], "O": [[0.027, 7.157, 1.578], [7.967, 6.993, 2.338], [3.812, 0.678, 6.128], [9.597, 5.061, 10.585], [9.188, 9.4, 6.813], [2.82, 9.485, 0.754], [10.021, 5.048, 4.171], [4.554, 1.495, 9.002], [10.611, 2.258, 9.509], [8.888, 1.351, 7.321], [2.907, 6.239, 0.68], [7.822, 3.987, 8.624], [8.196, 4.296, 2.596], [0.091, 10.228, 1.423], [6.772, 10.181, 8.927], [4.613, 4.46, 8.186], [9.977, 9.762, 9.523], [7.038, 7.494, 4.948], [5.458, 8.259, 0.29], [5.285, 5.712, 3.42], [0.882, 0.541, 6.059], [7.225, 4.824, 5.89], [6.683, 7.162, 7.849], [4.314, 9.663, 8.307], [5.093, 0.31, 0.796], [2.128, 4.605, 9.506], [3.844, 7.163, 8.927], [2.616, 6.747, 3.593], [2.026, 0.42, 8.999], [3.158, 3.473, 2.669], [5.861, 2.509, 2.896], [9.455, 6.671, 7.508], [4.237, 6.045, 6.109], [4.37, 3.426, 10.701], [6.128, 5.608, 10.291], [1.208, 8.64, 7.006], [8.355, 2.26, 4.902], [10.0, 3.847, 6.66], [3.745, 8.654, 5.683], [1.636, 5.771, 6.667], [0.849, 7.369, 9.681], [5.25, 8.83, 3.336], [10.383, 7.456, 4.931], [3.4, 0.528, 3.288], [9.325, 2.08, 1.959], [6.299, 2.342, 7.297], [9.024, 10.071, 4.187], [7.354, 2.141, 10.604], [2.119, 2.783, 7.418], [0.705, 2.271, 3.754], [0.771, 4.663, 1.738], [6.351, 10.458, 5.837], [7.963, 9.873, 1.537], [1.179, 9.427, 3.833], [2.12, 1.604, 0.72], [3.658, 3.385, 5.258], [8.119, 7.698, 10.185]], "Sn": [[10.717, 9.428, 5.396], [5.677, 8.354, 9.073], [3.103, 4.416, 6.814], [4.355, 7.224, 4.414], [8.016, 3.178, 6.737], [9.612, 3.135, 3.663], [0.845, 5.664, 10.701], [4.127, 5.345, 10.026], [5.444, 0.561, 7.438], [10.475, 5.735, 6.022]], "Zn": [[2.881, 7.39, 7.04], [1.37, 2.855, 1.981], [8.015, 7.866, 6.526], [6.92, 0.236, 0.179], [7.324, 2.727, 1.74], [4.821, 3.838, 3.807], [2.581, 7.977, 10.388], [9.382, 0.261, 2.49], [3.749, 10.672, 10.065], [6.77, 6.919, 0.841]]}}, "run_times": ["melt and quench on the learned potential PET-MAD-S 1.6 (with VASP's single points, to correct its pressure), 6 runs (99 to 104 atoms): 3,444 to 6,165 s each on 16 vCPUs (AMD EPYC).", "r²SCAN+rVV10 relaxation in VASP, 6 runs (99 to 104 atoms): 638 to 1,139 s each on 16 vCPUs (AMD EPYC, Intel Xeon).", "r²SCAN response to a field in VASP, 4 runs (99 to 104 atoms): 1,051 to 3,152 s each on 16 vCPUs (AMD EPYC, Intel Xeon).", "r²SCAN+rVV10 force constants in VASP, 4 runs (99 to 104 atoms): 1,389 to 2,110 s each on 16 vCPUs (AMD EPYC, Intel Xeon).", "r²SCAN+rVV10 elastic constants in VASP, 6 runs (99 to 104 atoms): 2,125 to 4,782 s each on 16 vCPUs (AMD EPYC, Intel Xeon).", "HSE06 levels in VASP, 4 runs (99 to 104 atoms): 212 to 550 s each on 16 vCPUs (AMD EPYC, Intel Xeon).", "r²SCAN optical spectrum in VASP, 4 runs (99 to 104 atoms): 1,051 to 1,867 s each on 16 vCPUs (AMD EPYC, Intel Xeon)."]}